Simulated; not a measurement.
{"formula": "Cd2Os2O7", "space_group": "Fd-3m", "property": "effective masses", "method": {"name": "r²SCAN without spin–orbit coupling or phonons, as the bare bands' conductivity masses, averaged over each edge's carriers at 300 K", "program": "The DFT code and BoltzTraP2 26.3.1", "known_error": "We have no test on magnets, whose masses depend strongly on the functional."}, "notes": ["The distance to the next band is the least at one k-point, among the states within 0.1 eV of the edge.", "The masses are averaged over magnetic domains.", "Spin–orbit coupling on its heavy atoms can change the masses markedly.", "The moments are held in their order, which a real crystal may have lost at 300 K. Another order, even of nearly the same energy, can halve or double a heavy mass.", "The remaining notes are on the crystal's structure and ground state.", "With spin–orbit coupling a gap in r²SCAN is usually too narrow, so it needn't be nearer the real one than the gap without.", "The magnetic orders were compared without spin–orbit coupling, which is strong on Os, and can change which is lowest.", "r²SCAN can choose the wrong magnetic order, or give one to a crystal that really has none."], "caution": "Some of these results are doubtful; see the notes after them.", "structure": {"origin_choice": 2, "cell": {"a": 10.196}, "sites": [["Cd", "16c", 0, 0, 0], ["Os", "16d", 0.5, 0.5, 0.5], ["O", "8a", 0.125, 0.125, 0.125], ["O", "48f", 0.4309, 0.125, 0.125]], "relaxed_in": "r²SCAN", "starting_structure": "a calculated one from the Materials Project"}, "values": {"electron_mass_mₑ": 0.8, "electron_density_of_states_mass_mₑ": 0.74, "effective_density_of_conduction_states_at_300_K_per_cm3": 1.6e+19, "distance_to_the_next_conduction_band_of_its_spin_eV": 0.11, "hole_mass_mₑ": 1.6, "hole_density_of_states_mass_mₑ": 1.6, "effective_density_of_valence_states_at_300_K_per_cm3": 5.2e+19, "distance_to_the_next_valence_band_of_its_spin_eV": 0.0}, "ground_state": {"method": "r²SCAN", "program": "dft", "energy_above_hull_meV_per_atom": 0, "magnetic_order": "antiferromagnetic"}, "notes_on_the_results": {"notes": ["The gap of these bands, 0.36 eV, is well under HSE06's, 1.58, but HSE06 can overstate the gaps of such compounds, so either may be the nearer.", "The real crystal may be a metal, without these band edges.", "The magnetic cell is twice as large as the crystal's primitive cell. That folds the bands, so the next band can be the same one, brought from another wavevector.", "The remaining notes are on the crystal's structure and ground state.", "In its magnetic order, a distortion shifts atoms by up to 0.07 Å, which is averaged out in the structure that is given.", "The ground state's band edges weren't searched for again with spin–orbit coupling, so its gap with that may be too wide.", "Without a U, the gap in r²SCAN of a compound with moments on an open d shell can be several times too narrow."]}, "run_times": {"this_property": ["r²SCAN single point with band energies, 6 runs (44 atoms, 72 k-points, spin-polarised): from 61 s (bands at 26 k-points) to 9.1 min (bands at 320 k-points) on 16 vCPUs (AMD EPYC), summing to 27 min.", "BoltzTraP2, band interpolation and Boltzmann transport (44 atoms, 22 bands, 313 irreducible k-points): 10 s on 4 vCPUs (AMD EPYC).", "Together these used 7.1 vCPU-hours."]}}